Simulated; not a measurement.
{"formula": "Rb4Ge(P2S6)2", "space_group": "C2/c", "property": "relaxed structure and ground state", "method": {"name": "rVV10", "program": "VASP 6.6.1", "in_general": "The crystal is relaxed with density functional theory in VASP, a plane-wave PAW code, using rVV10, a nonlocal van der Waals functional, with spin. DFT starts from a learned potential's guess (PET-MAD or PET-OMat) where that lies near the starting structure, and from the starting structure too where the guess goes far. A few collinear magnetic orders are tried wherever a moment survives, and the relaxation keeps the starting symmetry unless such an order lowers it. All this is at 0 K, for perfectly ordered crystals, without zero-point energy, spin–orbit coupling or a Hubbard U. VASP gives the energies, forces and stresses, and our own optimiser moves the atoms and the cell, with the stress corrected for the finite cutoff."}, "structure": {"cell": {"a": 12.138, "b": 7.992, "c": 23.65, "beta": 99.53}, "sites": [["Rb", "8f", 0.0909, 0.0813, 0.1877], ["Rb", "8f", 0.186, 0.478, 0.5477], ["Ge", "4e", 0, 0.5304, 0.25], ["P", "8f", 0.0921, 0.2907, 0.8739], ["P", "8f", 0.15, 0.4358, 0.3851], ["S", "8f", 0.0446, 0.2968, 0.4216], ["S", "8f", 0.0714, 0.3361, 0.6793], ["S", "8f", 0.072, 0.2095, 0.9508], ["S", "8f", 0.1456, 0.3691, 0.2934], ["S", "8f", 0.1856, 0.1572, 0.8271], ["S", "8f", 0.19, 0.0631, 0.5774]], "relaxed_in": "rVV10", "starting_structure": "a measured one from the Crystallography Open Database", "before_relaxation": {"space_group": "C2/c", "cell": {"a": 12.322, "b": 8.046, "c": 23.574, "beta": 100.62}, "sites": [["Rb", "8f", 0.0935, 0.0725, 0.1861], ["Rb", "8f", 0.1882, 0.4802, 0.5482], ["Ge", "4e", 0, 0.5259, 0.25], ["P", "8f", 0.0905, 0.2996, 0.8719], ["P", "8f", 0.146, 0.4361, 0.3837], ["S", "8f", 0.0431, 0.303, 0.4194], ["S", "8f", 0.0674, 0.343, 0.6817], ["S", "8f", 0.0683, 0.2154, 0.9465], ["S", "8f", 0.1393, 0.3682, 0.2941], ["S", "8f", 0.1826, 0.1726, 0.8266], ["S", "8f", 0.1983, 0.0642, 0.5784]]}}, "values": {"volume_Å3_per_atom": 26.94, "density_g_per_cm3": 2.71, "formation_energy_eV_per_atom": -0.704, "band_gap_eV": 1.73, "least_direct_gap_eV": 1.75, "magnetic_order": "none"}, "measured": ["Measured at an unlisted temperature: a = 12.322 Å, b = 8.046 Å, c = 23.574 Å and β = 100.62° (Morris et al., Journal of the American Chemical Society, 2012; COD 4119039). The relaxed volume is 1.5% smaller. In the measured cell, the relaxed fractional coordinates put every atom within 0.13 Å of its measured place. One P atom's nearest P in the measured crystal lies at 2.24 Å, and in the relaxed one those two lie 2.30 Å apart. One Ge atom's 4 nearest S in the measured crystal lie at a mean of 2.22 Å, and in the relaxed one the same atoms lie at a mean of 2.28 Å. Either the calculation or the measurement may be at fault, since published coordinates are often much less sure than the cell."], "notes_on_the_results": {"notes": ["Relaxed Rb₄Ge(P₂S₆)₂: space group C2/c, 42 atoms in the primitive cell, 26.94 Å³ per atom, 2.71 g/cm³", "Neighbours: Rb1 has 9 S at 3.26 to 3.83 Å [1 more S at 4.23 Å]. Rb2 has 10 S at 3.39 to 3.91 Å. Ge has 4 S (2 at 2.27 and 2 at 2.29 Å) [GeS₄ tetrahedron, angles 104 to 124°]. P1 and P2 have 3 S at 1.98 to 2.23 Å and 1 P at 2.30 Å. S1 and S5 have 1 P at 1.99 to 2.02 Å and 4 Rb at 3.31 to 3.91 Å. S2 has 1 P at 2.20 Å, 1 Ge at 2.27 Å (P–S–Ge 95°) and 2 Rb at 3.35 and 3.79 Å. S3 and S6 have 1 P at 1.98 to 2.00 Å and 3 Rb at 3.26 to 3.80 Å. S4 has 1 P at 2.23 Å, 1 Ge at 2.29 Å (P–S–Ge 101°) and 3 Rb (1 at 3.38, 1 at 3.58 and 1 at 3.76 Å). The shortest Rb–P distance is 3.81 Å and Rb–Rb 3.96 Å.", "Formation energy: −0.704 eV per atom, from bcc Rb (space group Im-3m), Ge (space group Fd-3m), black P (space group Cmce; measured enthalpies usually start from red P or else from white P, which lies higher) and orthorhombic S₈ (space group Fddd).", "Magnetism: no moments survive from a start with parallel spins.", "Band gap (rVV10): 1.73 eV, indirect, from a point near k = (0.4, 0.03, −0.55) to a point near k = (0, 0.2, 0). At their nearest, the two edges' k-points lie 0.27 Å⁻¹ apart. The least direct gap is 1.75 eV, at Γ. Here k is in the reciprocal axes of the conventional cell."]}, "run_times": {"this_calculation": ["The learned potential PET-MAD, first guess at the structure, which DFT may not use (42 atoms): 11 s on 4 vCPUs (Intel Xeon).", "VASP, rVV10 single point, 2 runs (42 atoms): 4.4 min (9 k-points, spin-polarised, light settings) and 4.8 min (24 k-points) on 32 vCPUs (AMD EPYC).", "The learned potential PET-OMat, finite-difference Hessian to precondition DFT's relaxation (42 atoms): 12 s on 4 vCPUs (Intel Xeon).", "VASP, rVV10 relaxation (42 atoms, 9 k-points, 6 steps): 23 min on 32 vCPUs (AMD EPYC).", "VASP, rVV10 single point with band energies (42 atoms, 12 k-points, bands at 86 k-points): 21 min on 32 vCPUs (AMD EPYC).", "Together these used 28 vCPU-hours."]}}